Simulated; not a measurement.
{"formula": "SiTeS", "space_group": "P2_1/c", "property": "surface energy and band edges", "of": {"face": "(1 0 0)", "termination": "Te, with S at 0.69 Å beneath it as cut"}, "method": {"name": "r²SCAN+rVV10 on a slab, with HSE06 for the band edges that are marked so", "program": "dft", "known_error": "In our tests on ten faces, ionisation energies were on average 0.4 eV off in HSE06 and 0.8 in r²SCAN, and up to 1.1 and 1.7 too low (MgO), and seven faces' affinities 0.3 and 0.4 eV off on average, and up to 0.9 and 1.2; the surface energy is untested."}, "notes": ["Layers, chains or molecules can stay where the learned potential left them, with forces under the limit, so the outer atoms' moves are unsure.", "The cut breaks no bond between nearest neighbours.", "The slab is bare and stoichiometric. A learned potential (PET-OMat) chose its cut and starting positions, from which r²SCAN+rVV10 relaxed it, with its middle held. A reconstruction may have been missed.", "The values leave out spin–orbit coupling.", "The remaining notes are on the crystal's structure and ground state.", "The gap in r²SCAN+rVV10 is typically 20 to 30% too narrow, by our tests."], "caution": "The crystal's structure or ground state is in some doubt; see the notes after the results.", "structure": {"cell": {"a": 7.453, "b": 7.688, "c": 6.668, "beta": 113.81}, "sites": [["Si", "4e", 0.1302, 0.1245, 0.1346], ["Te", "4e", 0.2853, 0.1142, 0.5475], ["S", "4e", 0.1845, 0.6217, 0.5176]], "relaxed_in": "r²SCAN+rVV10", "starting_structure": "a calculated one, made by putting other elements into a structure from the Materials Project or the Crystallography Open Database and relaxing it with the learned potential PET-OMat", "slab": {"atoms": 36, "thickness_A": 20.5, "surface_cell": {"a": 6.67, "b": 7.69, "gamma": 90.0}}}, "values": {"surface_energy_J_per_m2": 0.12, "cleavage_energy_meV_per_A2": 14.4, "ionisation_energy_eV": 5.75, "electron_affinity_eV": 3.6, "ionisation_energy_hse06_eV": 6.04, "electron_affinity_hse06_eV": 3.37, "gap_at_face_eV": 2.15, "tensile_surface_stress_averaged_over_directions_N_per_m": -0.1, "outer_atoms_move_out_from_slab_middle_A": {"Te": 0.01}}, "ground_state": {"method": "r²SCAN+rVV10", "program": "dft", "energy_above_hull_meV_per_atom": 28, "magnetic_order": "none"}, "notes_on_the_results": {"notes": ["The remaining notes are on the crystal's structure and ground state.", "The crystal's relaxation moved far from the starting structure."]}, "run_times": {"this_property": ["The learned potential PET-OMat, first guess at the structure, which DFT may not use (12 atoms): 13 s on 4 vCPUs (AMD EPYC).", "The learned potential PET-OMat, screening and relaxations of candidate slabs (at most 128 atoms, 14 faces): 2.9 min on 16 vCPUs (Intel Xeon).", "r²SCAN+rVV10 relaxation in a fixed cell (24 atoms, 9 k-points, cell with vacuum, 5 steps): 22 s on 4 vCPUs (AMD EPYC 9R45).", "r²SCAN+rVV10 relaxation in a fixed cell (36 atoms, 9 k-points, cell with vacuum, 2 steps): 16 s on 16 vCPUs (AMD EPYC).", "r²SCAN+rVV10 single point, 3 runs: from 5 s (12 atoms, 36 k-points) to 26 s (24 atoms, 4 k-points, cell with vacuum) on 4 vCPUs, summing to 48 s.", "r²SCAN+rVV10 single point (36 atoms, 9 k-points, cell with vacuum): 16 s on 16 vCPUs (AMD EPYC).", "r²SCAN+rVV10 single point with band energies (36 atoms, 9 k-points, bands at 16 k-points, cell with vacuum): 33 s on 16 vCPUs (AMD EPYC).", "r²SCAN+rVV10 single point with band energies, 2 runs (12 atoms, bands at 1 k-point): 8 s (3×3×3 k-mesh) and 12 s (36 k-points) on 4 vCPUs (AMD EPYC).", "HSE06 single point with band energies (12 atoms, 36 k-points, bands at 3 k-points): 27 s on 16 vCPUs (AMD EPYC).", "HSE06 single point (24 atoms, 4 k-points, cell with vacuum): 5.8 min on 16 vCPUs (AMD EPYC).", "Together these used 2.9 vCPU-hours."]}}